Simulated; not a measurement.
{"formula": "Na3InCl6", "space_group": "P-31c", "property": "electronic permittivity and Born charges", "method": {"name": "HSE06 perturbation theory, with the ions held, on the structure from r²SCAN+rVV10", "program": "dft", "known_error": "In our tests of HSE06 on 19 crystals without moments, the electronic permittivity was typically 2% from the measured one, and at worst 35% too low."}, "notes": ["The indices and the reflectance, at normal incidence, hold well below the gap and above the vibrations, and the polarisability is by Clausius and Mossotti's relation. A single permittivity is a mean over directions, and the single index and the reflectance follow from the mean electronic permittivity. The principal indices are listed lowest first, and the birefringence is their spread.", "Tensors have x along a and y in the plane of a and b, and a Born tensor is that of the atom at its site's listed position, with a row for each direction of the field. An element's sites are numbered in the structure's order.", "The structure's stability wasn't tested in HSE06.", "The remaining notes are on the crystal's structure and ground state.", "The gap of a halide in r²SCAN+rVV10 is typically 25 to 35% too narrow, by our tests."], "structure": {"cell": {"a": 6.825, "c": 12.326}, "sites": [["Na", "2a", 0, 0, 0.25], ["Na", "4f", "1/3", "2/3", 0.5377], ["In", "2c", "1/3", "2/3", 0.25], ["Cl", "12i", 0.0444, 0.3608, 0.1279]], "relaxed_in": "r²SCAN+rVV10", "starting_structure": "a calculated one from the Materials Project"}, "values": {"electronic_permittivity": 2.59, "refractive_index": 1.61, "principal_refractive_indices": [1.603, 1.603, 1.621], "birefringence": 0.018, "reflectance_below_the_gap": 0.054, "electronic_polarisability_Å3_per_formula_unit": 20.6, "electronic_permittivity_tensor": [[2.57, 0, 0], [0, 2.57, 0], [0, 0, 2.63]], "born_charges_e": [{"site": "Na1", "mean": 1.09, "tensor": [[1.2, 0, 0], [0, 1.2, 0], [0, 0, 0.88]]}, {"site": "Na2", "mean": 1.14, "tensor": [[1.09, 0.09, 0], [-0.09, 1.09, 0], [0, 0, 1.24]]}, {"site": "In", "mean": 3.05, "tensor": [[3.0, 0, 0], [0, 3.0, 0], [0, 0, 3.15]]}, {"site": "Cl", "mean": -1.07, "tensor": [[-0.95, -0.21, -0.23], [-0.23, -1.18, -0.21], [-0.26, -0.19, -1.08]]}]}, "ground_state": {"method": "r²SCAN+rVV10", "program": "dft", "energy_above_hull_meV_per_atom": 0, "magnetic_order": "none"}, "run_times": {"this_property": ["HSE06 single point (20 atoms, 12 k-points): 14 s on 16 vCPUs (AMD EPYC).", "HSE06 DFPT permittivity and Born charges with their ground state (20 atoms, 12 k-points, further k-points of its own for the field's response): 47 s on 32 vCPUs (AMD EPYC).", "Together these used 29 vCPU-minutes."]}}